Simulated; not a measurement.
{"formula": "Ce4Pu3O12", "space_group": "P-1", "property": "relaxed structure and formation energy", "method": {"name": "r²SCAN+U (U = 1 eV on Ce and 1 eV on Pu)", "program": "dft", "known_error": "On 18 oxides and halides of Np and Pu in our tests, each left out of the fit of its elements' energies, it missed measured formation enthalpies by 0.04 eV per atom on average, but, partly against estimated enthalpies, it put some halides 0.05 to 0.27 too low."}, "notes": ["A learned potential took the relaxation's first steps, and DFT finished it. No distortion of lower symmetry was looked for, except any that an order of spins or orbitals brings, so the crystal may be unstable against one.", "The values with spin–orbit coupling rest on a further run, with no atom moved and the spins started along c. All the others leave it out.", "The hull is built from a list of measured and predicted phases of these elements, in the same method. Most of those were relaxed by a learned potential and then loosely by DFT, which in a few left the potential's cell as it was.", "The energies of the metals with a U, and of O₂, F₂ and Cl₂, each have a shift that is fitted to measured formation enthalpies.", "The density takes Pu's mass number as 244.", "A label such as Ce1 counts that element's sites, in the structure's order.", "The formation energy is relative to Ce's fitted energy, Pu's fitted energy and O₂'s fitted energy.", "Our list of phases has no other structure of this formula, so none was compared.", "The moments on plutonium are the spins alone, without the orbital moment, which opposes the spin and is usually as large or larger. The real moments on plutonium, and their order, may be quite different, or they may vanish.", "Plutonium has no stable isotope, so this crystal is radioactive.", "The electrons with a U may settle in several states, and this is the lowest that a search found in this cell. The moment on Ce is the spin alone, without the orbital moment, which opposes the spin and is usually larger.", "The formation energy isn't corrected for spin–orbit coupling.", "r²SCAN+U can choose the wrong magnetic order, or give one to a crystal that really has none."], "caution": "Some of these results are doubtful; see the notes after them.", "values": {"formation_energy_eV_per_atom": -3.713, "energy_above_hull_meV_per_atom": 0, "band_gap_eV": 0.0, "states_at_fermi_level_per_eV_per_atom": 1.2, "unenhanced_sommerfeld_coefficient_mJ_per_K2_per_mol_of_atoms": 2.83, "density_g_per_cm3": 8.37, "volume_Å3_per_atom": 15.51, "magnetic_order": "antiferromagnetic", "kind_of_order_is_decided_in_this_method": false, "net_moment_μB_per_formula_unit": 0.0, "band_gap_with_spin_orbit_eV": 0.0, "states_at_fermi_level_with_spin_orbit_per_eV_per_atom": 1.15, "dimensions_of_bonding": 3, "is_polar": false, "nearest_neighbours_Å": {"Pu–O": 2.23, "Ce–O": 2.31}, "neighbours": {"Ce1 and Ce2": "7 O at 2.31 to 2.65 Å", "Pu1": "6 O (2 at 2.23, 2 at 2.25 and 2 at 2.27 Å) [PuO₆ octahedron, angles 79 to 101°]", "Pu2": "7 O at 2.27 to 2.63 Å", "O1 and O5": "1 Pu at 2.25 to 2.27 Å and 3 Ce at 2.36 to 2.60 Å", "O2": "2 Pu at 2.23 and 2.35 Å and 2 Ce at 2.37 and 2.65 Å", "O3": "3 Ce (1 at 2.31 and 2 at 2.39 Å) and 1 Pu at 2.41 Å", "O4": "3 Pu (1 at 2.27, 1 at 2.32 and 1 at 2.63 Å) and 1 Ce at 2.37 Å", "O6": "2 Ce at 2.32 and 2.48 Å and 2 Pu at 2.34 and 2.36 Å"}, "shortest_distances_of_other_pairs_Å": {"Ce–Pu": 3.74, "Ce–Ce": 3.76, "Pu–Pu": 3.77}, "lowest_mixture_of_other_formulas": [{"formula": "Ce6PuO12", "space_group": "R-3", "share_of_atoms": 0.619, "formation_energy_eV_per_atom": -3.789, "structure_is_from": "Alexandria"}, {"formula": "Pu5O9", "space_group": "P-1", "share_of_atoms": 0.281, "formation_energy_eV_per_atom": -3.58, "structure_is_by_analogy": true}, {"formula": "Ce3Pu5O12", "space_group": "I2_12_12_1", "share_of_atoms": 0.1, "formation_energy_eV_per_atom": -3.622, "structure_is_by_analogy": true}], "energy_above_that_mixture_meV_per_atom": 0}, "structure": {"cell": {"a": 6.744, "b": 6.766, "c": 6.76, "alpha": 99.26, "beta": 99.22, "gamma": 99.58}, "sites": [["Ce", "2i", 0.1395, 0.3016, 0.6022], ["Ce", "2i", 0.2993, 0.6034, 0.1383], ["Pu", "1a", 0, 0, 0], ["Pu", "2i", 0.3979, 0.8626, 0.6988], ["O", "2i", 0.0659, 0.3168, 0.9343], ["O", "2i", 0.0654, 0.9298, 0.6863], ["O", "2i", 0.1815, 0.5907, 0.4397], ["O", "2i", 0.3215, 0.9378, 0.0694], ["O", "2i", 0.418, 0.5718, 0.8206], ["O", "2i", 0.4354, 0.1718, 0.5829]], "relaxed_in": "r²SCAN+U (U = 1 eV on Ce and 1 eV on Pu)", "before_relaxation": {"source": "a guess, made by putting other elements into another crystal's structure, and relaxing or resizing it with learned potentials", "space_group": "P-1", "cell": {"a": 6.725, "b": 6.73, "c": 6.734, "alpha": 99.43, "beta": 99.46, "gamma": 99.59}, "sites": [["Ce", "2i", 0.1376, 0.2979, 0.6007], ["Ce", "2i", 0.2992, 0.6032, 0.1376], ["Pu", "1a", 0, 0, 0], ["Pu", "2i", 0.4004, 0.8622, 0.7009], ["O", "2i", 0.0655, 0.3178, 0.9327], ["O", "2i", 0.0688, 0.9334, 0.6829], ["O", "2i", 0.1796, 0.5872, 0.4365], ["O", "2i", 0.3215, 0.9343, 0.0652], ["O", "2i", 0.417, 0.569, 0.8213], ["O", "2i", 0.4354, 0.1725, 0.5838]]}}, "notes_on_the_results": {"notes": ["The states at the Fermi level are averaged over about 0.1 eV. Its bands overlap so little that this average may be what gives it most of them, so they and the Sommerfeld coefficient are only rough.", "Through its 7 O, each Ce shares edges with 5 Ce and 4 Pu, and corners with 1 Ce and 2 Pu. Through its 6 O, Pu1 shares edges with 4 Ce and 2 Pu, and corners with 4 Ce and 2 Pu (Pu–O–Pu 128°). Through its 7 O, Pu2 shares edges with 6 Ce and 3 Pu, and corners with 2 Ce and 1 Pu.", "The relaxed crystal is itself among the listed phases, one built by analogy with a form of Ho₄Zr₃O₁₂.", "The magnetic order is undecided, since the lowest states are too close to rank with confidence.", "Occupations of the f shells' natural orbitals, out of 1 for each spin, with U = 1 eV on Ce and 1 eV on Pu: Ce1, majority 0.73, 0.07, 0.03 × 2, 0.02 × 2, 0.01 and minority 0.05, 0.03, 0.02 × 3, 0.01 × 2; Ce2, majority 0.72, 0.07, 0.04, 0.03, 0.02 × 3 and minority 0.05, 0.03, 0.02 × 3, 0.01 × 2; Pu1, majority 0.99 × 4, 0.25, 0.17, 0.13 and minority 0.13, 0.09 × 2, 0.05, 0.03 × 2, 0.00; Pu2, majority 0.99 × 3, 0.98, 0.52, 0.14, 0.07 and minority 0.10, 0.05, 0.04 × 2, 0.03 × 2, 0.02. These 5f orbitals are found without spin–orbit coupling, which would mix them, so the real states are combinations of them.", "Any gap is under 0.05 eV, as the valence and conduction bands touch or nearly do. They are at most 0.02 eV apart.", "The crystal comes out as a metal with its U, which suits insulators: a U favours moments, and an order of charges or orbitals that would open a gap can be missed."]}, "run_times": {"relaxation_and_ground_state": ["The learned potential PET-OMat, first guess at the structure, which DFT may not use (19 atoms): 9 s on 4 vCPUs (AMD EPYC).", "r²SCAN+U single point, with its SCF unconverged, 4 runs (19 atoms, spin-polarised): from 49 s (36 k-points) to 23 min (360 k-points) on 16 vCPUs, summing to 42 min.", "r²SCAN+U single point, with its SCF unconverged (38 atoms, 180 k-points, spin-polarised): 22 min on 32 vCPUs (Intel Xeon).", "r²SCAN+U single point, 55 runs (spin-polarised): from 76 s (19 atoms, 80 k-points, light settings) to 29 min (38 atoms, 48 k-points, light settings) on 16 vCPUs, summing to 6.3 h.", "r²SCAN+U single point, 4 runs (spin-polarised): from 12 min (19 atoms, 360 k-points) to 2.0 h (38 atoms, 180 k-points) on 32 vCPUs, summing to 3.3 h.", "r²SCAN+U search for the lowest filling of the orbitals (19 atoms, 18 k-points, spin-polarised, light settings): 24 min on 4 vCPUs (Intel Xeon).", "r²SCAN+U search for the lowest filling of the orbitals (38 atoms, 9 k-points, spin-polarised, light settings): 6.5 min on 16 vCPUs (Intel Xeon).", "r²SCAN+U relaxation, with its SCF unconverged, 3 runs (spin-polarised): from 16 min (19 atoms, 360 k-points) to 33 min (19 atoms, 168 k-points, 2 steps) on 16 vCPUs (Intel Xeon), summing to 67 min.", "r²SCAN+U relaxation, 3 runs (spin-polarised): from 62 min (19 atoms, 168 k-points, 9 steps) to 1.8 h (19 atoms, 360 k-points, 8 steps) on 32 vCPUs, summing to 4.2 h.", "r²SCAN+U single point with band energies, with its SCF unconverged (38 atoms, 180 k-points, bands at 243 k-points, spin-polarised): 24 min on 32 vCPUs (Intel Xeon).", "r²SCAN+U single point with band energies (38 atoms, 180 k-points, bands at 243 k-points, spin-polarised): 24 min on 32 vCPUs (Intel Xeon).", "r²SCAN+U single point with density of states, with its SCF unconverged (38 atoms, 36 k-points, 288-point k-mesh for the density of states, spin-polarised): 7.3 min on 16 vCPUs (Intel Xeon).", "r²SCAN+U single point with density of states (38 atoms, 36 k-points, 288-point k-mesh for the density of states, spin-polarised): 22 min on 32 vCPUs (Intel Xeon).", "r²SCAN+U+SOC single point with density of states, with its SCF unconverged (38 atoms, 36 k-points, 288-point k-mesh for the density of states): 2.2 h on 16 vCPUs (Intel Xeon).", "r²SCAN+U+SOC single point with density of states, out of memory (38 atoms, 36 k-points, 288-point k-mesh for the density of states): 6 s on 32 vCPUs (Intel Xeon).", "r²SCAN+U+SOC single point with density of states (38 atoms, 36 k-points, 288-point k-mesh for the density of states): 4.5 h on 32 vCPUs (Intel Xeon).", "Together these used 600 vCPU-hours."]}}